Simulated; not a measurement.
{"formula": "Zn4TeSe3", "space_group": "R3m", "property": "point defect", "of": {"defect": "interstitial Se"}, "method": {"name": "r²SCAN+rVV10 supercell at one k-point, searched from several starting structures in PBEsol, corrected for its size, and set against HSE06's band edges", "program": "VASP 6.6.1, with our DFT code for the band edges and the permittivity, and pydefect 0.10.1 for the correction", "known_error": "This sort of defect wasn't checked systematically, but donors' levels deeper than 0.1 eV were 0.4 eV from measured ones on average, and anion vacancies' 0.6 eV; formation energies were 0.5 eV off for Schottky and Frenkel pairs, nearly all in halides, and a like calculation of neutral oxygen vacancies was 0.8 eV off."}, "notes": ["Charges from 0 to −2 were calculated, in a supercell of 56 atoms whose images lie 10.8 Å apart. There, at one mean-value k-point, away from Γ, VASP relaxed nine defect structures with PBEsol, and then, with r²SCAN+rVV10, the best at each charge that the defect held. A relaxation stops, often at its first step in the second functional, once it is predicted to gain under 4 meV more in the first or 8 meV in the second, and that gain is counted. One that runs out of steps may have up to 50 meV left. The size correction (after Kumagai and Oba) uses a static permittivity of 9.6 to 9.8 by axis.", "Only its likeliest places were calculated, so a lower one may have been missed. Only the nearest neighbours are listed, so longer bonds may be left out.", "The remaining notes are on the crystal's structure and ground state.", "Without spin–orbit coupling, a narrow gap in r²SCAN+rVV10 of a compound of Sb, Te, Hg or Tl can be too wide as well as too narrow.", "With spin–orbit coupling a gap in r²SCAN+rVV10 is usually too narrow, so it needn't be nearer the real one than the gap without."], "caution": "Some of these results are doubtful; see the notes after them.", "structure": {"cell": {"a": 4.07, "c": 39.843}, "sites": [["Zn", "3a", 0, 0, 0], ["Zn", "3a", 0, 0, 0.2418], ["Zn", "3a", 0, 0, 0.4943], ["Zn", "3a", 0, 0, 0.7469], ["Te", "3a", 0, 0, 0.3077], ["Se", "3a", 0, 0, 0.061], ["Se", "3a", 0, 0, 0.5557], ["Se", "3a", 0, 0, 0.8083]], "relaxed_in": "r²SCAN+rVV10", "starting_structure": "a calculated one from the Alexandria database"}, "values": {"host_band_gap_eV": 1.52, "stable_charges": [0], "further_charges_may_be_stable": true, "transition_levels": [], "formation_energy_with_fermi_level_at_valence_band_top_eV": {"0": 2.72, "-2": 5.88}, "formation_energy_with_fermi_level_in_mid_gap_eV": 2.72, "growth_for_these_energies": {"favours_the_defect": "most", "chemical_potentials_from_elements_at_0_K_eV": {"Se": -0.59}, "in_equilibrium_with": ["the phases into which the crystal would decompose, in its place", "elemental Te", "solid ZnSe from the Materials Project"]}, "opposite_growth": {"chemical_potentials_from_elements_at_0_K_eV": {"Se": -1.66}, "in_equilibrium_with": ["the phases into which the crystal would decompose, in its place", "elemental Zn", "solid ZnTe from the Materials Project"], "adds_to_formation_energy_eV": 1.07}}, "ground_state": {"method": "r²SCAN+rVV10", "program": "our DFT code", "energy_above_hull_meV_per_atom": 23, "magnetic_order": "none"}, "notes_on_the_results": {"notes": ["Aligned by the mean electrostatic potential, HSE06's valence-band top lies 0.25 eV below r²SCAN+rVV10's, and its conduction-band bottom 0.27 eV above r²SCAN+rVV10's, whose gap is 1.00 eV with the supercell's settings. These values leave out spin–orbit coupling, which narrows the ground state's gap by 0.27 eV. Unless it is said below, a deep level stays put while those edges move, so its depth changes by that edge's shift.", "The defect is neutral at every Fermi level, with no level in the gap. No negative state was found to be stable in the gap (though the crossing (0/−2) lies only 0.06 eV inside the conduction band).", "At a charge of 0, it has 1 Se at 2.33 Å and 2 Zn at 2.37 to 2.47 Å, and one Se atom has moved 1.3 Å away from it.", "At a charge of −2 it or the atoms near it can rearrange, but the best such structure that was found misses being stable by 0.13 eV where it comes nearest: it has 3 Zn at 2.34 Å, and 3 Se atoms have moved 0.7 to 0.8 Å away from it.", "These energies put the crystal 23 meV per atom above its competing phases of other formulas, which is within the functional's error, so it is taken as level with them, which narrows the chemical potentials' range or fixes them. From its element at 0 K, whatever else that would form, it costs 0.59 eV less.", "No run was made at a positive charge, since the search stops where PBEsol shows no level of the defect's own for more holes, so such a state isn't ruled out.", "With the Fermi level at the valence-band top, the formation energy is 4.50 eV at a charge of −1. By these runs that charge is never stable, and in a larger cell the defect may not keep it."]}, "run_times": {"this_property": ["Our DFT code, r²SCAN single point, 2 runs (8 atoms): 8 s (64 k-points) and 9 s (256 k-points) on 4 vCPUs.", "Our DFT code, r²SCAN single point with band energies, 3 runs (8 atoms): from 7 s (64 k-points, bands at 3 k-points) to 22 s (64 k-points, bands at 48 k-points) on 4 vCPUs, summing to 36 s.", "Our DFT code, HSE06 single point (8 atoms, 100 k-points): 50 s on 16 vCPUs (AMD EPYC).", "Our DFT code, r²SCAN DFPT Γ-point phonons, permittivity and Born charges with their ground state (8 atoms, 128 k-points, 432-point k-mesh for the density and further k-points of its own for the field's response): 63 s on 16 vCPUs (AMD EPYC).", "pydefect, finite-size charge corrections, 13 runs: 2 to 7 s each on 4 vCPUs (AMD EPYC), summing to 47 s.", "Its runs, timed or not, include those on the perfect crystal, and any on an element, but not those behind its hull of competing phases."]}}